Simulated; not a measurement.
{"fragment": "SiH2Cl", "formula": "SiH2Cl", "covered_by": "Si*, 18 in the cell, or 11.8 a nm²", "face": "TaSi₂(10-12)", "about": "Part of a network of reactions for the thermal atomic layer deposition of TaSi2 on itself. The slab was cut from the crystal at rev-vdW-DF2's lattice (a = 4.800, c = 6.586 Å), and is 7.6 Å thick, with its lowest 52% of atoms held and Si outermost. In rev-vdW-DF2 it had the lowest surface energy of 24 endings of 6 low-index faces that aren't polar, each in its smallest cell, at chemical potentials midway between those of the film's equilibria with its two neighbouring solids. In rev-vdW-DF2's tests of this slab with Cl, CO and an adatom, a finer k-mesh than the energies' moved an energy of adsorption by up to 0.009 eV (0.6%), a wider cell (where the site was the same) by 0.01 eV (0.7%), and more held layers by 0.06 eV (3.8%), where the percentages are of those energies' mean size.", "method": "Plane-wave PAW DFT in our DFT code. rev-vdW-DF2 made the structures and vibrations, from starts that learned potentials proposed, and r²SCAN+rVV10, optB88-vdW and RPBE are single points on those structures. optB88-vdW is close kin to rev-vdW-DF2, so their agreement shows little. RPBE has no dispersion, so it binds large fragments too weakly, to the slab and to each other. A star marks what is adsorbed. Energies are electronic, with no zero-point energy unless they say so. PET-MAD ran with D3 dispersion. The slab is Ta27Si60, with its lowest 45 atoms held, in a cell of 1.53 nm² by 27.5 Å, with a dipole correction. Its k-mesh is 2×2 shifted for structures and 3×3 shifted for energies, which are extrapolated from a Gaussian smearing of 0.2 eV. Each energy had a search for lower electronic states. rev-vdW-DF2's also tested for a magnet, and the other methods have spin only where it found one. In a bond or a structure the slab's atoms are marked (s) and the layer's (l), and z is from the slab's highest atom under the layer alone. Atoms count as bonded within 1.22 times the sum of their covalent radii plus 0.1 Å, and hollows of different stacking aren't told apart. Wavenumbers are with the slab held still, so by the reduced mass the stretch of a bond to one of its atoms is too low, by up to about half where that atom is much the lighter. The layer is held still too, so the stretch of a heavy atom's bond to one of its light atoms can be several times too low. The layer serves as the surface. Its atoms stay near their places in the lowest arrangement found in which all touch the slab, and none of the slab's moves by over about 1.8 Å. Each energy is taken against that layer alone. Whatever the equation names is added to the whole layer. Whether such a layer would form, or last at a process's temperature, isn't tested here.", "the_layer_alone_in_rev-vdW-DF2": {"copies_by_their_bonds": {"Si to 1 Si and 1 Ta": 5, "Si to 3 Si and 1 Ta": 4, "Si to 2 Si and 2 Ta": 4, "Si to 1 Si": 2, "Si to 4 Si and 2 Ta": 1, "Si to 1 Si and 2 Ta": 1, "no bond to the slab": 1}, "contacts_of_bonding_length_between_copies": {"Si–Si": 20}, "it_rebuilds_the_face": "It moves atoms of the slab by up to about 1.6 Å."}, "known_errors": ["Against 9 binding energies of H, O and small molecules on Ru, Rh and Ir, derived from measurements, the mean absolute error was 0.33 eV (29% of the mean size) in rev-vdW-DF2, 0.49 (43%) in r²SCAN+rVV10, 0.33 (29%) in optB88-vdW and 0.29 (25%) in RPBE. In rev-vdW-DF2, all of them were too strong. RPBE's error is mostly that of NH₃ and two alkanes, which it binds too weakly or not at all. In rev-vdW-DF2, 7 differences between them of over 0.2 eV (0.61 on average) were 25% off, and 100% had the right sign. So rev-vdW-DF2 missed our pass mark (0.2 eV and 25%, with differences under 50% off and 85% right in sign). Trends between faces are barely tested. No measured case had a halogen, a precursor or a large ligand, or was on Mo or a compound.", "That check is of clean faces. Among spectators only two values were checked, water's binding among O on Ru and CO's barrier to burning among O on Rh (with 0.44 of a layer, against the measured 0.5), and the mean absolute error was 0.18 eV (20% of the mean size) in rev-vdW-DF2, 0.33 (37%) in r²SCAN+rVV10, 0.18 (21%) in optB88-vdW and 0.27 (30%) in RPBE. These are too few for a pass.", "A lower arrangement may exist. A fragment that is no step's reactant has seldom had such a start.", "Of 161 random states and tops on covered faces, a search twice as long from another seed found one lower by over 0.1 eV for 29 (18%), by 1.12 eV at most, and only a higher one for 25. It found one for 1 of the 2 that had none.", "In 14 random cases with no spin in the narrower cells, VASP's r²SCAN+rVV10 gave the saddles' heights over their two ends within 0.008 eV of this program's on average (1.0% of their mean size), and 0.04 eV at worst."], "search": "The learned potential PET-MAD relaxed 40 starts, and then 16 changes to the lowest. Another learned potential relaxed the lowest again, with more starts. DFT relaxed 5 of the proposed structures.", "reaction": "SiH4(g) + HCl(g) → SiH2Cl* + 1.5 H2(g)", "its_energy_eV": {"covered": {"rev-vdW-DF2": -1.66, "r²SCAN+rVV10": -1.85, "optB88-vdW": -1.73, "RPBE": -1.11, "range": "0.74 eV, 47% of their mean size (0.19 eV without RPBE)", "signs": "agree"}, "clean": {"rev-vdW-DF2": -1.77, "r²SCAN+rVV10": -1.87, "optB88-vdW": -1.58, "RPBE": -0.99}}, "rise_from_the_clean_face_eV": {"rev-vdW-DF2": 0.1, "r²SCAN+rVV10": 0.02, "optB88-vdW": -0.15, "RPBE": -0.12, "range": "0.25 eV, of values near zero (0.25 eV without RPBE)", "signs": "differ"}, "in_rev-vdW-DF2": {"bonded": "Si to 1 Si", "bonded_on_the_clean_face": "Si to 2 Si and 2 Ta; H to 1 Ta (×2)", "bonds_to_the_slab_Å": {"Si1–Si(l)": [2.34]}, "own_bonds_Å": {"Si1–H2": 1.49, "Si1–H3": 1.49, "Si1–Cl4": 2.08}, "bader_charge_e": 0.02, "bader_charges_e": {"Si1": 2.04, "H2": -0.63, "H3": -0.63, "Cl4": -0.76}, "work_function_eV": {"the_layer_alone": 4.92, "with_it": 4.75}, "wavenumbers_cm-1": "27 33 73 106 294 448 500 654 763 895 2145 2168", "structure_Å": "Si1 0.00 0.00 3.35; H2 -0.52 -0.62 4.60; H3 -0.30 1.46 3.33; Cl4 2.07 -0.24 3.34; Si(l) -0.80 -1.04 1.41"}, "run_times": ["a search for a fragment's layers with the learned potential PET-MAD (120 atoms): 3,167 s on 16 vCPUs (AMD EPYC).", "anneals by molecular dynamics, and relaxations with a learned potential, and not DFT (105 atoms): 94 s on one shared H100.", "relaxations with a learned potential, and not DFT, 2 runs (105 to 109 atoms): 2 to 22 s each on one shared H100.", "rev-vdW-DF2 relaxation of a slab in our DFT code, 10 runs (105 to 109 atoms): 73 to 513 s each on 16 vCPUs (AMD EPYC, Intel Xeon).", "rev-vdW-DF2 single point on a slab in our DFT code, with a search for lower electronic states, 4 runs (105 to 109 atoms): 32 to 690 s each on 16 vCPUs (AMD EPYC, Intel Xeon).", "a search for a fragment's poses with the learned potential PET-MAD (109 atoms): 173 s on 16 vCPUs (Intel Xeon).", "r²SCAN+rVV10 single point on a slab in our DFT code, with a search for lower electronic states, 2 runs (105 to 109 atoms): 371 to 628 s each on 16 vCPUs (Intel Xeon).", "optB88-vdW single point on a slab in our DFT code, with a search for lower electronic states, 2 runs (105 to 109 atoms): 74 to 148 s each on 16 vCPUs (AMD EPYC, Intel Xeon).", "RPBE single point on a slab in our DFT code, with a search for lower electronic states, 2 runs (105 to 109 atoms): 79 to 199 s each on 16 vCPUs (AMD EPYC, Intel Xeon).", "rev-vdW-DF2 force constants of an adsorbate by finite differences in our DFT code (109 atoms): 586 s on 16 vCPUs (Intel Xeon)."]}